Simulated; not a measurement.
{"formula": "CuMnIn2Se4", "space_group": "I-42m", "property": "plasma frequency and Fermi velocity", "method": {"name": "r²SCAN+rVV10", "program": "The DFT code and BoltzTraP2 26.3.1", "known_error": "In our tests on 28 metals, its plasma frequencies missed the measured ones by 13% in the median and were mostly too high, most of all in the magnets Fe and FeSn, at 1.7 and 2.6 times the measured."}, "notes": ["BoltzTraP2 interpolated the bands from 625 irreducible k-points. The sums over the Fermi surface are at 300 K, without spin–orbit coupling. The plasma frequency is Drude's, unscreened. All electrons are taken to have one mean free path λ, which isn't calculated. Correlations that make electrons heavier are left out.", "These are the figures of the magnetic order that is given, and can change much with that order.", "The remaining notes are on the crystal's structure and ground state.", "Without a U, r²SCAN+rVV10 can turn an insulating sulfide or selenide with moments into a metal, as r²SCAN did GaV₄S₈ in our tests, though most such metals had no gap in HSE06 either.", "r²SCAN+rVV10 can give a metal moments that are too large, or that the real one lacks, and can choose the wrong order."], "values": {"plasma_frequency_eV": 2.46, "rms_fermi_velocity_1e5_m_per_s": 3.71, "resistivity_times_mean_free_path_1e-16_ohm_m2": 34.5, "lowest_plasma_frequency_eV": 2.37, "highest_plasma_frequency_eV": 2.5, "resistivity_times_mean_free_path_along_best_axis_1e-16_ohm_m2": 32.4, "resistivity_times_mean_free_path_along_worst_axis_1e-16_ohm_m2": 39.5, "spin_polarisation_of_current_percent": -1}, "structure": {"cell": {"a": 5.998, "c": 11.625}, "sites": [["Cu", "2a", 0, 0, 0], ["Mn", "2b", 0, 0, 0.5], ["In", "4d", 0, 0.5, 0.25], ["Se", "8i", 0.2433, 0.2433, 0.1102]], "relaxed_in": "r²SCAN+rVV10", "starting_structure": "a calculated one from the Alexandria database"}, "ground_state": {"method": "r²SCAN+rVV10", "program": "dft", "energy_above_hull_meV_per_atom": 120, "magnetic_order": "ferromagnetic"}, "notes_on_the_results": {"notes": ["The plasma frequency is 2.50 eV in the ab plane and 2.37 along c, with a root mean square of 2.46.", "The resistivity times λ is 32.4 × 10⁻¹⁶ Ω m² in the ab plane and 39.5 along c, with a harmonic mean of 34.5.", "The mean plasma frequency is 1.73 eV for the majority spin and 1.75 eV for the minority spin, which add in squares. In these sums the two spins have 0.10 and 0.33 states per eV and atom, with root-mean-square velocities of 5.37 and 3.02 × 10⁵ m/s. With one relaxation time, the current's spin polarisation is 1%, in favour of the minority spin."]}, "run_times": {"this_property": ["r²SCAN+rVV10 single point with band energies, 7 runs (8 atoms, 600 k-points, spin-polarised): from 21 s (bands at 46 k-points) to 57 s (bands at 625 k-points) on 16 vCPUs (AMD EPYC), summing to 5.0 min.", "BoltzTraP2, band interpolation and Boltzmann transport, 4 runs (8 atoms, 6 bands): from 5 s (46 irreducible k-points) to 7 s (625 irreducible k-points) on 4 vCPUs (AMD EPYC), summing to 22 s.", "Together these used 81 vCPU-minutes."]}}